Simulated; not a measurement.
{"formula": "Sc3MoO7", "space_group": "C222_1", "property": "infrared spectrum", "method": {"name": "r²SCAN+U (U = 2.7 eV on Mo), from the harmonic vibrations at Γ and the Born charges, with those charges from Berry phases, and with the electronic permittivity in HSE06", "program": "dft", "known_error": "In our tests of r²SCAN on 200 measured infrared and Raman lines of 41 crystals, half of the frequencies were within 1.6% and nine in ten within 7%, soft ones worst, but no intensity was compared with a measurement; none of those tests was on a magnet."}, "notes": ["In our tests HSE06's electronic permittivity was 5% below the measured one in MnO, and 7 to 25% below PBEsol+U's in four oxides.", "By symmetry, the optical modes are 14A, seen in Raman spectra alone; and 18B1 + 15B2 + 16B3, seen in both Raman and infrared spectra.", "Only a few kinds of bond are examined in naming a mode's motion, so it may also stretch others.", "The lines are at their harmonic, transverse frequencies, and a negative one is imaginary. Stability away from Γ wasn't calculated. Intensities are areas, averaged over directions and for a mole of the formula as it's written. A relative one has the largest as 100, and is null where symmetry forbids the line. Brackets give the direction of the field that is absorbed. Only the main shares of the kinetic energy are given.", "The remaining notes are on the crystal's structure and ground state.", "The gap in r²SCAN+U may be too narrow, but a U on Mo or W can also open a gap in a crystal that is really a metal.", "r²SCAN+U can choose the wrong magnetic order, or give one to a crystal that really has none.", "A U can give moments to a compound with one d electron that really has none, as it does the metal SrVO₃, and VO₂, whose ions really pair."], "caution": "Some of these results are doubtful; see the notes after them.", "values": {"infrared_active_lines": 49, "strongest_line_cm-1": null, "as_calculated_for_the_unstable_structure": {"strongest_line_cm-1": 281, "its_intensity_km_per_mol": 1994, "total_intensity_km_per_mol": 15542, "highest_polar_longitudinal_frequency_cm-1": 886, "lines": [{"frequency_cm-1": -104, "symmetry": "B2 (∥ b)", "relative_intensity": 19, "raman_active": true, "kinetic_energy": "Sc 50%, O 49%"}, {"frequency_cm-1": -51, "symmetry": "B1 (∥ c)", "relative_intensity": 0, "raman_active": true, "kinetic_energy": "O 90%"}, {"frequency_cm-1": 63, "symmetry": "B1 (∥ c)", "relative_intensity": 7, "raman_active": true, "kinetic_energy": "Sc 76%, O 19%"}, {"frequency_cm-1": 110, "symmetry": "B2 (∥ b)", "relative_intensity": 18, "raman_active": true, "kinetic_energy": "O 37%, Sc 37%, Mo 26%"}, {"frequency_cm-1": 132, "symmetry": "A", "relative_intensity": null, "raman_active": true, "kinetic_energy": "Mo 43%, O 36%, Sc 21%"}, {"frequency_cm-1": 142, "symmetry": "B1 (∥ c)", "relative_intensity": 1, "raman_active": true, "kinetic_energy": "Sc 39%, O 37%, Mo 25%"}, {"frequency_cm-1": 152, "symmetry": "B2 (∥ b)", "relative_intensity": 54, "raman_active": true, "kinetic_energy": "O 57%, Sc 40%"}, {"frequency_cm-1": 160, "symmetry": "B3 (∥ a)", "relative_intensity": 1, "raman_active": true, "kinetic_energy": "Sc 68%, Mo 20%"}, {"frequency_cm-1": 169, "symmetry": "B1 (∥ c)", "relative_intensity": 0, "raman_active": true, "kinetic_energy": "Mo 45%, Sc 36%, O 19%"}, {"frequency_cm-1": 170, "symmetry": "B1 (∥ c)", "relative_intensity": 3, "raman_active": true, "kinetic_energy": "Sc 51%, Mo 28%, O 21%"}, {"frequency_cm-1": 171, "symmetry": "A", "relative_intensity": null, "raman_active": true, "kinetic_energy": "Sc 81%"}, {"frequency_cm-1": 178, "symmetry": "B3 (∥ a)", "relative_intensity": 0, "raman_active": true, "kinetic_energy": "Sc 61%, O 31%"}, {"frequency_cm-1": 197, "symmetry": "B1 (∥ c)", "relative_intensity": 12, "raman_active": true, "kinetic_energy": "Sc 82%"}, {"frequency_cm-1": 213, "symmetry": "B1 (∥ c)", "relative_intensity": 1, "raman_active": true, "kinetic_energy": "Sc 50%, O 31%, Mo 19%"}, {"frequency_cm-1": 220, "symmetry": "A", "relative_intensity": null, "raman_active": true, "kinetic_energy": "Sc 62%, O 34%"}, {"frequency_cm-1": 222, "symmetry": "B3 (∥ a)", "relative_intensity": 25, "raman_active": true, "kinetic_energy": "O 70%, Sc 29%"}, {"frequency_cm-1": 233, "symmetry": "A", "relative_intensity": null, "raman_active": true, "kinetic_energy": "Sc 65%, O 32%"}, {"frequency_cm-1": 237, "symmetry": "B2 (∥ b)", "relative_intensity": 4, "raman_active": true, "kinetic_energy": "O 80%"}, {"frequency_cm-1": 243, "symmetry": "B3 (∥ a)", "relative_intensity": 14, "raman_active": true, "kinetic_energy": "O 68%, Sc 32%"}, {"frequency_cm-1": 243, "symmetry": "B1 (∥ c)", "relative_intensity": 1, "raman_active": true, "kinetic_energy": "O 92%"}, {"frequency_cm-1": 253, "symmetry": "B2 (∥ b)", "relative_intensity": 18, "raman_active": true, "kinetic_energy": "Sc 55%, O 38%"}, {"frequency_cm-1": 266, "symmetry": "B1 (∥ c)", "relative_intensity": 0, "raman_active": true, "kinetic_energy": "O 55%, Sc 44%"}, {"frequency_cm-1": 273, "symmetry": "B3 (∥ a)", "relative_intensity": 35, "raman_active": true, "kinetic_energy": "O 65%, Sc 35%"}, {"frequency_cm-1": 281, "symmetry": "B1 (∥ c)", "relative_intensity": 100, "raman_active": true, "kinetic_energy": "O 59%, Sc 33%"}, {"frequency_cm-1": 285, "symmetry": "B2 (∥ b)", "relative_intensity": 5, "raman_active": true, "kinetic_energy": "Mo 57%, Sc 33%"}, {"frequency_cm-1": 292, "symmetry": "A", "relative_intensity": null, "raman_active": true, "kinetic_energy": "O 83%"}, {"frequency_cm-1": 294, "symmetry": "B1 (∥ c)", "relative_intensity": 0, "raman_active": true, "kinetic_energy": "O 64%, Mo 20%, Sc 16%"}, {"frequency_cm-1": 296, "symmetry": "B2 (∥ b)", "relative_intensity": 79, "raman_active": true, "kinetic_energy": "O 60%, Sc 30%"}, {"frequency_cm-1": 308, "symmetry": "B3 (∥ a)", "relative_intensity": 2, "raman_active": true, "kinetic_energy": "O 68%, Sc 28%"}, {"frequency_cm-1": 315, "symmetry": "A", "relative_intensity": null, "raman_active": true, "kinetic_energy": "Sc 63%, O 37%"}, {"frequency_cm-1": 322, "symmetry": "B3 (∥ a)", "relative_intensity": 80, "raman_active": true, "kinetic_energy": "O 85%"}, {"frequency_cm-1": 324, "symmetry": "A", "relative_intensity": null, "raman_active": true, "kinetic_energy": "Sc 55%, O 45%"}, {"frequency_cm-1": 335, "symmetry": "B2 (∥ b)", "relative_intensity": 0, "raman_active": true, "kinetic_energy": "Sc 49%, O 43%"}, {"frequency_cm-1": 338, "symmetry": "B3 (∥ a)", "relative_intensity": 15, "raman_active": true, "kinetic_energy": "O 51%, Sc 32%, Mo 16%"}, {"frequency_cm-1": 343, "symmetry": "B1 (∥ c)", "relative_intensity": 13, "raman_active": true, "kinetic_energy": "O 91%"}, {"frequency_cm-1": 356, "symmetry": "A", "relative_intensity": null, "raman_active": true, "kinetic_energy": "O 82%, Sc 18%"}, {"frequency_cm-1": 362, "symmetry": "B3 (∥ a)", "relative_intensity": 13, "raman_active": true, "kinetic_energy": "O 94%"}, {"frequency_cm-1": 368, "symmetry": "B2 (∥ b)", "relative_intensity": 13, "raman_active": true, "kinetic_energy": "Sc 54%, O 38%"}, {"frequency_cm-1": 375, "symmetry": "A", "relative_intensity": null, "raman_active": true, "kinetic_energy": "O 57%, Mo 27%, Sc 16%"}, {"frequency_cm-1": 390, "symmetry": "B1 (∥ c)", "relative_intensity": 18, "raman_active": true, "kinetic_energy": "O 95%"}, {"frequency_cm-1": 396, "symmetry": "B2 (∥ b)", "relative_intensity": 4, "raman_active": true, "kinetic_energy": "O 68%, Sc 30%"}, {"frequency_cm-1": 416, "symmetry": "B3 (∥ a)", "relative_intensity": 15, "raman_active": true, "kinetic_energy": "O 75%, Sc 24%"}, {"frequency_cm-1": 443, "symmetry": "A", "relative_intensity": null, "raman_active": true, "kinetic_energy": "O 96%"}, {"frequency_cm-1": 445, "symmetry": "B1 (∥ c)", "relative_intensity": 0, "raman_active": true, "kinetic_energy": "O 96%"}, {"frequency_cm-1": 448, "symmetry": "B2 (∥ b)", "relative_intensity": 7, "raman_active": true, "kinetic_energy": "O 68%, Sc 25%"}, {"frequency_cm-1": 474, "symmetry": "B2 (∥ b)", "relative_intensity": 14, "raman_active": true, "kinetic_energy": "O 70%, Sc 25%"}, {"frequency_cm-1": 479, "symmetry": "B3 (∥ a)", "relative_intensity": 23, "raman_active": true, "kinetic_energy": "O 87%"}, {"frequency_cm-1": 487, "symmetry": "B3 (∥ a)", "relative_intensity": 18, "raman_active": true, "kinetic_energy": "O 75%"}, {"frequency_cm-1": 489, "symmetry": "A", "relative_intensity": null, "raman_active": true, "kinetic_energy": "O 98%"}, {"frequency_cm-1": 494, "symmetry": "B1 (∥ c)", "relative_intensity": 0, "raman_active": true, "kinetic_energy": "O 98%"}, {"frequency_cm-1": 531, "symmetry": "B1 (∥ c)", "relative_intensity": 40, "raman_active": true, "kinetic_energy": "O 92%", "motion": "stretches Mo–O"}, {"frequency_cm-1": 535, "symmetry": "B2 (∥ b)", "relative_intensity": 1, "raman_active": true, "kinetic_energy": "O 91%", "motion": "stretches Mo–O"}, {"frequency_cm-1": 546, "symmetry": "B3 (∥ a)", "relative_intensity": 1, "raman_active": true, "kinetic_energy": "O 91%"}, {"frequency_cm-1": 550, "symmetry": "B2 (∥ b)", "relative_intensity": 29, "raman_active": true, "kinetic_energy": "O 69%, Mo 21%", "motion": "stretches Mo–O"}, {"frequency_cm-1": 566, "symmetry": "A", "relative_intensity": null, "raman_active": true, "kinetic_energy": "O 98%"}, {"frequency_cm-1": 596, "symmetry": "A", "relative_intensity": null, "raman_active": true, "kinetic_energy": "O 94%", "motion": "stretches Mo–O"}, {"frequency_cm-1": 647, "symmetry": "B2 (∥ b)", "relative_intensity": 25, "raman_active": true, "kinetic_energy": "O 89%"}, {"frequency_cm-1": 665, "symmetry": "B3 (∥ a)", "relative_intensity": 9, "raman_active": true, "kinetic_energy": "O 98%", "motion": "stretches Mo–O"}, {"frequency_cm-1": 698, "symmetry": "B1 (∥ c)", "relative_intensity": 8, "raman_active": true, "kinetic_energy": "O 98%", "motion": "stretches Mo–O"}, {"frequency_cm-1": 712, "symmetry": "B3 (∥ a)", "relative_intensity": 13, "raman_active": true, "kinetic_energy": "O 97%", "motion": "stretches Mo–O"}, {"frequency_cm-1": 727, "symmetry": "B1 (∥ c)", "relative_intensity": 16, "raman_active": true, "kinetic_energy": "O 97%", "motion": "stretches Mo–O"}, {"frequency_cm-1": 813, "symmetry": "A", "relative_intensity": null, "raman_active": true, "kinetic_energy": "O 99%", "motion": "stretches Mo–O"}, {"frequency_cm-1": 884, "symmetry": "B3 (∥ a)", "relative_intensity": 0, "raman_active": true, "kinetic_energy": "O 99%", "motion": "stretches Mo–O"}]}}, "structure": {"cell": {"a": 7.177, "b": 9.969, "c": 7.013}, "sites": [["Sc", "4a", 0.0437, 0, 0], ["Sc", "8c", 0.2298, 0.2653, 0.7571], ["Mo", "4a", 0.5055, 0, 0], ["O", "4b", 0, 0.1299, 0.25], ["O", "4b", 0, 0.5872, 0.25], ["O", "4b", 0, 0.8596, 0.25], ["O", "8c", 0.188, 0.3685, 0.0436], ["O", "8c", 0.2114, 0.3763, 0.4702]], "relaxed_in": "r²SCAN+U (U = 2.7 eV on Mo)", "starting_structure": "a calculated one from the Alexandria database"}, "ground_state": {"method": "r²SCAN+U", "program": "dft", "energy_above_hull_meV_per_atom": 78, "magnetic_order": "ferromagnetic", "kind_of_order_is_decided_in_this_method": false}, "notes_on_the_results": {"notes": ["No line or strength counts as a value, since the structure is unstable.", "The Born charges, as means over directions and each element's atoms, are 4.05 for Sc, 6.89 for Mo and −2.72 for O. A line's dipole needn't follow from the mean Born charges, since their principal values run from −4.86 to −1.37 for O.", "An imaginary frequency means that in r²SCAN+U the crystal would distort along that vibration. Moving the atoms along the vibration at 104i cm⁻¹ would lower the space group to C2.", "The remaining notes are on the crystal's structure and ground state.", "The magnetic order is undecided, since the lowest states are too close to rank with confidence.", "The gap depends on the order: in r²SCAN+U and on the same k-points, another state, with opposed spins and no net moment, has a gap that is 0.27 eV wider."]}, "run_times": {"this_property": ["r²SCAN+U finite-difference Γ-point phonons with their ground state (22 atoms, 108 k-points, spin-polarised): 14 min on 16 vCPUs (AMD EPYC).", "r²SCAN+U single point with Berry-phase polarisation, 37 runs (22 atoms, 6×6×6 k-mesh, spin-polarised): 32 to 96 s each on 16 vCPUs (AMD EPYC), summing to 41 min.", "HSE06 single point (22 atoms, 36 k-points, spin-polarised): 4.4 min on 16 vCPUs (AMD EPYC).", "HSE06 DFPT permittivity and Born charges with their ground state (22 atoms, 36 k-points, further k-points of its own for the field's response, spin-polarised): 5.3 min on 32 vCPUs (AMD EPYC).", "Together these used 19 vCPU-hours."]}}